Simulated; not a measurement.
{"formula": "NiNb2O6", "space_group": "C2/m", "property": "orbital make-up of the electronic states", "method": {"name": "r²SCAN+U (U = 2.4 eV on Ni), with Löwdin's projections of the states", "program": "our DFT code", "known_error": "In our tests on eleven compounds of Cr to Ni, VASP's U, which acts on other orbitals than our DFT code's, gave the d states 1 to 9 points more of the valence edge, in one made the lowest empty state another band's, and moved the d states' centre up by up to 0.4 eV and the anion's p down by up to 0.6 in the five where those were compared, while another choice of orbitals often changes a share by 10 to 60% of itself."}, "notes": ["Our DFT code projects the states on free atoms' orbitals, made orthogonal by Löwdin's method, and our own script averages over energy, so counts and shares are approximate.", "A shell's centre is the mean energy of the middle 80% of its filled states, over all its element's atoms, and its marks are the means around their 10% and 90% points. Its count includes its share of the bonds, so a formally empty shell has one too.", "What a shell has below the lowest energy that is counted, as in the 2s bands of N, O and F, is left out, so its count can be short.", "Energies are from the valence-band top, and states are counted down to −12 eV. A shell may have gaps between its marks, so its centre is a mean and needn't be a level. Weight in a distant band can pull a mark far out, and the centre too.", "The U lowers the filled states of the shell that it acts on and raises the empty ones, so these figures depend on its size.", "The shares of the highest filled and the lowest empty state are means over any states that are degenerate with them. Those within 0.3 eV can differ, since a flatter band nearby can outweigh that state.", "The rest of the states lies in shells that aren't named, such as most elements' outer s, or in no orbital, as between the atoms. Most metals' empty p shells aren't projected on, so their neighbours' counts and shares take in part of that weight.", "The remaining notes are on the crystal's structure and ground state.", "In our tests on oxides of divalent Mn or Ni, the gap in r²SCAN with a U was mostly too narrow, by up to 1.8 eV.", "r²SCAN+U can choose the wrong magnetic order, or give one to a crystal that really has none."], "values": {"filled_shells": {"Ni 3d": {"electrons_per_atom": 8.2, "centre_eV": -2.5, "lower_mark_eV": -5.1, "upper_mark_eV": -0.7}, "Nb 4d": {"electrons_per_atom": 2.5, "centre_eV": -4.41, "lower_mark_eV": -6.0, "upper_mark_eV": -1.9}, "O 2p": {"electrons_per_atom": 4.9, "centre_eV": -3.09, "lower_mark_eV": -5.5, "upper_mark_eV": -0.9}}, "shares_within_0.3_eV_of_the_valence_band_top_percent": {"O 2p": 71, "Ni 3d": 20, "Nb 4d": 6, "the rest": 3}, "shares_within_0.3_eV_of_the_conduction_band_bottom_percent": {"Nb 4d": 83, "O 2p": 12, "Ni 3d": 1, "the rest": 3}, "shares_of_the_highest_filled_state_percent": {"O 2p": 75, "Ni 3d": 18, "Nb 4d": 5, "the rest": 2}, "shares_of_the_lowest_empty_state_percent": {"Nb 4d": 88, "O 2p": 10, "Ni 3d": 1, "the rest": 2}}, "structure": {"cell": {"a": 9.07, "b": 6.591, "c": 7.371, "beta": 112.35}, "sites": [["Ni", "4i", 0.3407, 0, 0.8377], ["Nb", "2a", 0, 0, 0], ["Nb", "2c", 0, 0, 0.5], ["Nb", "4i", 0.3457, 0, 0.3155], ["O", "4g", 0, 0.2908, 0], ["O", "4i", 0.1057, 0, 0.3011], ["O", "4i", 0.2332, 0, 0.0396], ["O", "4i", 0.4327, 0, 0.6236], ["O", "8j", 0.1571, 0.2003, 0.6593]], "relaxed_in": "r²SCAN+U (U = 2.4 eV on Ni)", "starting_structure": "a calculated one from the Materials Project"}, "ground_state": {"method": "r²SCAN+U", "program": "our DFT code", "energy_above_hull_meV_per_atom": 65, "magnetic_order": "antiferromagnetic"}, "notes_on_the_results": {"notes": ["The remaining notes are on the crystal's structure and ground state.", "The crystal lies 65 meV per atom above another structure of this formula, a measured one (COD 2002316) in space group Pbcn."]}, "run_times": {"this_property": ["Our DFT code, r²SCAN+U single point with density of states (18 atoms, 100 k-points, 968-point k-mesh for the density of states, spin-polarised): 2.0 min on 16 vCPUs (AMD EPYC)."]}}